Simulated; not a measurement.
{"formula": "La8CoRh2Pd", "space_group": "P2/m", "property": "Bader charges", "method": {"name": "r²SCAN, with Bader's analysis of the density", "program": "our DFT code", "known_error": "In our tests on over 100 crystals, our DFT code's and VASP's mean charges of an element differed by 0.01 e in the median, and by about 0.3 e at most, in perchlorates, where our DFT code's match a calculation with all the electrons."}, "notes": ["Sites are numbered by element in the order of the structure's list, and are given only where an element's atoms differ by 0.05 e or more.", "A Bader charge is not an oxidation state: in a salt it's usually smaller, and in an alloy it also counts how the atoms share the space.", "Our own script averages the atoms' charges, and gives any maximum of the density on a bond between two like atoms of a non-metal or metalloid to those atoms.", "Electrons between the atoms, as in an electride, count as an atom's unless the density has a maximum there.", "The remaining notes are on the crystal's structure and ground state.", "r²SCAN puts the magnetic metals Cr, Fe and Co too low in energy beside many of their compounds, so one that has been made can seem unstable, most of all where that element is among its competing phases."], "values": {"mean_charges_e": {"La": 1.01, "Co": -1.85, "Rh": -2.1, "Pd": -1.99}, "charges_of_unlike_sites_e": {"La1": 0.98, "La2": 1.09, "La3": 0.97}, "mean_basin_volumes_Å3": {"La": 30.7, "Co": 29.4, "Rh": 36.0, "Pd": 38.9}}, "structure": {"cell": {"a": 6.532, "b": 8.584, "c": 6.878, "beta": 91.73}, "sites": [["La", "2m", 0.3579, 0, 0.7335], ["La", "2n", 0.376, 0.5, 0.7316], ["La", "4o", 0.1262, 0.2313, 0.2369], ["Co", "1a", 0, 0, 0], ["Rh", "2l", 0.5, 0.2505, 0.5], ["Pd", "1b", 0, 0.5, 0]], "relaxed_in": "r²SCAN", "starting_structure": "a calculated one from the Alexandria database"}, "ground_state": {"method": "r²SCAN", "program": "our DFT code", "energy_above_hull_meV_per_atom": 71, "magnetic_order": "none"}, "run_times": {"this_property": ["Our DFT code, r²SCAN single point with Bader charges (12 atoms, 224 k-points): 32 s on 16 vCPUs (AMD EPYC)."]}}